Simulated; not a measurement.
{"material": "amorphous Al₅₉Ge₄₁ oxide", "family": "silicate glasses and oxynitrides", "design": {"base": "Al", "second": "Ge", "second_percent": 41, "third": null, "third_percent": 0, "fourth": null, "fourth_percent": 0, "nitrogen": 0}, "nominal_atomic_percent": {"Al": 21.81, "Ge": 15.16, "O": 63.03}, "method": "The learned potential PET-MAD-S 1.6 cooled 6 melts of about 100 atoms (starting temperature 3200 to 3600 K) at 71 to 79 K/ps, with its pressure corrected to DFT's, to 45% of their starting temperature, and then to 300 K in a few ps. r²SCAN+rVV10 then relaxed each glass's atoms and volume at 0 K. Springs kept the hot anions from pairing. So fast a quench leaves more disorder than a real glass has, and the composition may really crystallise or unmix. VASP then calculated the cells in r²SCAN+rVV10 at one k-point, without spin. A cell counts as relaxed if no force is over 0.15 eV/Å. A learned potential proposes how the ions follow a strain or a field, and directions in which it slides are pinned. That can leave one cell's modulus a fifth too high. The moduli are Voigt's averages, an upper bound. Neighbours are counted within 1.32 times the cation's usual distance to its three nearest anions, and their means are over the cations. The mean bond length averages each kind of bond's median. The formation energy is from the elements' crystals and molecules, whose runs had their own cutoff and k-meshes, with no correction. The electrons' responses are plain r²SCAN's. The spectrum is of independent electrons on a finer mesh, with the empty bands raised by HSE06's shift. Tauc's line is fitted where α is 30,000 to 200,000 per cm, and no gap is given where it ends well below the cells' lowest transitions. The index is at 633 nm, from ε∞ in a finite field, with that spectrum's dispersion.", "check_against_measurements": {"summary": "Against measurements on dense films and bulk glasses of oxides and oxynitrides, this method's mean error, and its root-mean-square error in a change, were: density 1% low and 5% (45 cases); Young's modulus 18% low and 21% (29 cases); index 1% high and 3% (34 cases); dielectric constant κ 3% low and 37% (76 cases); Tauc gap 13% low and 23% (31 cases, and 1 with no value). Over amorphous materials of all sorts, they were 1% high and 2% for 50 bond lengths, and 1% high and 13% for 53 coordination numbers. No formation energy or thermal conductivity was compared.", "properties": {"density": {"bar": "met", "least_change_taken_as_resolved": "12%"}, "Young's modulus": {"bar": "missed, with an error in a change of 21% (23% among films), against a bar of 11% and 64% for predicting no change", "least_change_taken_as_resolved": "26%"}, "refractive index": {"bar": "missed, with an error in a change of 4.1% among films, against a bar of 3.5% and 19% for predicting no change", "least_change_taken_as_resolved": "7%"}, "dielectric constant κ": {"bar": "missed, with an error in a change of 37% (45% among films), against a bar of 15% and 90% for predicting no change", "least_change_taken_as_resolved": "57%"}, "Tauc gap": {"bar": "missed, with an error in a change of 23%, against a bar of 9% and 39% for predicting no change", "least_change_taken_as_resolved": "26%"}, "mean bond length": {"bar": "missed, with an error in a change of 2.7% among films, against a bar of 2% and 22% for predicting no change", "least_change_taken_as_resolved": "4%"}, "mean coordination number": {"bar": "missed, with an error in a change of 13% (15% among films), against a bar of 10% and 69% for predicting no change", "least_change_taken_as_resolved": "17%"}}}, "density_g_per_cm3": {"mean": 3.774, "standard_error": 0.046, "cells": 6}, "youngs_modulus_gpa": {"mean": 117.135, "standard_error": 3.632, "cells": 5}, "refractive_index": {"mean": 1.712, "standard_error": 0.009, "cells": 4}, "static_dielectric_constant": {"mean": 8.623, "standard_error": 0.164, "cells": 4}, "tauc_gap_ev": {"mean": 4.528, "standard_error": 0.078, "cells": 4}, "mean_coordination": {"mean": 4.556, "standard_error": 0.033, "cells": 6}, "mean_bond_length_angstrom": {"mean": 1.802, "standard_error": 0.004, "cells": 6}, "formation_energy_ev_per_atom": {"mean": -2.526, "standard_error": 0.007, "cells": 6}, "reuss_lower_bound_on_youngs_modulus_gpa": 109.629, "neighbours": {"Al": {"O": {"number": 4.674, "median_distance_angstrom": 1.817}}, "Ge": {"O": {"number": 4.385, "median_distance_angstrom": 1.779}}, "O": {"Al": {"number": 1.624, "median_distance_angstrom": 1.817}, "Ge": {"number": 1.05, "median_distance_angstrom": 1.779}}}, "spectrum": {"note": "Near and below the gap it includes the defect states that so fast a quench leaves.", "photon_energy_ev": [3.5, 4.0, 4.5, 5.0, 5.5, 6.0, 6.5, 7.0, 7.5], "epsilon_2": [0.0, 0.002, 0.026, 0.078, 0.212, 0.435, 0.71, 0.945, 1.101]}, "notes_on_the_results": {"remarks": ["Cell 1 gave no elastic constants. They came out unstable, which this method's noise can cause.", "HSE06's highest filled and lowest empty levels at Γ, which may be a defect's, lie 4.55, 3.69, 4.28, 4.36 eV apart in the cells. It puts the six levels on each side of the gap 1.30 eV further apart, on average, than r²SCAN does.", "Tauc's line is fitted to the cells' mean r²SCAN spectrum of independent electrons, raised by that much, where α is 30,000 to 200,000 cm⁻¹. α first reaches 10,000 cm⁻¹ at 5.00 eV and 100,000 cm⁻¹ at 6.35 eV.", "The cells' own indices are 1.686, 1.713, 1.724, 1.726, and those cells' mean density is 3.743 g/cm³."]}, "run_times": ["melt and quench on the learned potential PET-MAD-S 1.6 (with VASP's single points, to correct its pressure), 6 runs (100 to 103 atoms): 3,358 to 7,110 s each on 4 vCPUs (AMD EPYC, Intel Xeon).", "r²SCAN+rVV10 relaxation in VASP, 6 runs (100 to 103 atoms): 318 to 709 s each on 16 vCPUs (AMD EPYC, Intel Xeon).", "r²SCAN response to a field in VASP, 4 runs (100 to 103 atoms): 975 to 1,806 s each on 16 vCPUs (AMD EPYC, Intel Xeon).", "r²SCAN+rVV10 force constants in VASP, 4 runs (100 to 103 atoms): 862 to 982 s each on 16 vCPUs (AMD EPYC, Intel Xeon).", "r²SCAN+rVV10 elastic constants in VASP, with no result: 2,014 s on 16 vCPUs (Intel Xeon).", "HSE06 levels in VASP, 4 runs (100 to 103 atoms): 139 to 210 s each on 16 vCPUs (AMD EPYC, Intel Xeon).", "r²SCAN optical spectrum in VASP, 4 runs (100 to 103 atoms): 459 to 1,032 s each on 16 vCPUs (AMD EPYC, Intel Xeon).", "r²SCAN+rVV10 elastic constants in VASP, 5 runs (100 to 103 atoms): 1,104 to 2,009 s each on 16 vCPUs (AMD EPYC, Intel Xeon)."]}